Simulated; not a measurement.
{"formula": "Ni2PtSi2", "space_group": "P4/mbm", "property": "Bader charges", "method": {"name": "r²SCAN, with Bader's analysis of the density", "program": "our DFT code", "known_error": "In our tests on over 100 crystals, our DFT code's and VASP's mean charges of an element differed by 0.01 e in the median, and by about 0.3 e at most, in perchlorates, where our DFT code's match a calculation with all the electrons."}, "notes": ["A Bader charge is not an oxidation state: in a salt it's usually smaller, and in an alloy it also counts how the atoms share the space.", "Our own script averages the atoms' charges, and gives any maximum of the density on a bond between two like atoms of a non-metal or metalloid to those atoms.", "Electrons between the atoms, as in an electride, count as an atom's unless the density has a maximum there.", "The values leave out spin–orbit coupling."], "structure": {"cell": {"a": 6.461, "c": 2.895}, "sites": [["Ni", "4g", 0.14, 0.64, 0], ["Pt", "2b", 0, 0, 0.5], ["Si", "4h", 0.3536, 0.8536, 0.5]], "relaxed_in": "r²SCAN", "starting_structure": "a calculated one from the Alexandria database"}, "values": {"mean_charges_e": {"Ni": -0.23, "Pt": -0.83, "Si": 0.65}, "mean_basin_volumes_Å3": {"Ni": 10.9, "Pt": 18.0, "Si": 10.3}}, "ground_state": {"method": "r²SCAN", "program": "our DFT code", "energy_above_hull_meV_per_atom": 98, "magnetic_order": "none"}, "run_times": {"this_property": ["Our DFT code, r²SCAN single point with Bader charges (10 atoms, 704 k-points): 45 s on 4 vCPUs (Intel Xeon)."]}}